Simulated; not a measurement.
{"formula": "Nb2CrMn", "space_group": "P4/mmm", "property": "orbital make-up of the electronic states", "method": {"name": "r²SCAN, with Löwdin's projections of the states", "program": "our DFT code", "known_error": "In our tests on 61 crystals, our DFT code and VASP agreed within 0.05 eV on a centre and 1 point on a share nine times in ten, but another choice of orbitals often changes a share by 10 to 60% of itself, and typically moves a centre by 0.1 eV, or by 0.3 for an early metal's d and 0.7 for a metal's p."}, "notes": ["Our DFT code projects the states on free atoms' orbitals, made orthogonal by Löwdin's method, and our own script averages over energy, so counts and shares are approximate.", "A shell's centre is the mean energy of the middle 80% of its filled states, over all its element's atoms, and its marks are the means around their 10% and 90% points. Its count includes its share of the bonds, so a formally empty shell has one too.", "Energies are from the Fermi level, and states are counted down to −12 eV, or −17 for Nb 4d and Cr 3d. A shell may have gaps between its marks, so its centre is a mean and needn't be a level. Weight in a distant band can pull a mark far out, and the centre too.", "Densities of states are of both spins, and are converged to about 5%, except beside narrow peaks and in dips. Those at the Fermi level are averaged over about 0.1 eV, so beside a steep edge they take in its tail.", "The rest of the states lies in shells that aren't named, such as most elements' outer s, or in no orbital, as between the atoms. Most metals' empty p shells aren't projected on, so their neighbours' counts and shares take in part of that weight.", "The remaining notes are on the crystal's structure and ground state.", "r²SCAN puts the magnetic metals Cr, Fe and Co too low in energy beside many of their compounds, so one that has been made can seem unstable, most of all where that element is among its competing phases.", "r²SCAN can give a metal moments that are too large, or that the real one lacks, and can choose the wrong order."], "values": {"filled_shells": {"Nb 4d": {"electrons_per_atom": 4.2, "centre_eV": -2.39, "lower_mark_eV": -4.0, "upper_mark_eV": -0.8}, "Cr 3d": {"electrons_per_atom": 5.1, "centre_eV": -1.61, "lower_mark_eV": -3.3, "upper_mark_eV": -0.5}, "Mn 3d": {"electrons_per_atom": 5.9, "centre_eV": -1.73, "lower_mark_eV": -3.3, "upper_mark_eV": -0.6}}, "states_at_the_fermi_level_per_eV_per_atom": 0.46, "mean_states_per_eV_per_atom_in_ranges_from_the_fermi_level": {"−1.5 to 0 eV": 1.39, "−0.3 to 0 eV": 0.62, "0 to 0.3 eV": 0.4, "0 to 1.5 eV": 0.81}, "shares_at_the_fermi_level_percent": {"Cr 3d": 32, "Nb 4d": 27, "Mn 3d": 22, "the rest": 19}, "states_at_the_fermi_level_per_eV_per_atom_of_its_element": {"Nb 4d": 0.25, "Cr 3d": 0.58, "Mn 3d": 0.41}}, "structure": {"cell": {"a": 3.074, "c": 6.163}, "sites": [["Nb", "2g", 0, 0, 0.2525], ["Cr", "1c", 0.5, 0.5, 0], ["Mn", "1d", 0.5, 0.5, 0.5]], "relaxed_in": "r²SCAN", "starting_structure": "a calculated one from the Alexandria database"}, "ground_state": {"method": "r²SCAN", "program": "our DFT code", "energy_above_hull_meV_per_atom": 102, "magnetic_order": "ferromagnetic"}, "notes_on_the_results": {"notes": ["Within 1.5 eV of the Fermi level the density of states, per eV and atom and averaged over about 0.1 eV, is highest (2.09) at −1.15 eV. It stays above half of that from −2.73 to −0.38 eV, which reaches beyond those 1.5 eV. Within 1.5 eV of the Fermi level it is lowest (0.39) at +0.20 eV."]}, "run_times": {"this_property": ["Our DFT code, r²SCAN single point with density of states (4 atoms, 864 k-points, 4,851-point k-mesh for the density of states, spin-polarised): 70 s on 4 vCPUs (Intel Xeon)."]}}